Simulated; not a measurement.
{"formula": "SrF2", "space_group": "P6_3/mmc", "property": "relaxed structure and formation energy", "method": {"name": "r²SCAN", "program": "dft", "known_error": "On oxides and halides in our tests, it missed measured formation enthalpies by 0.07 eV per atom and volumes by 1% on average. Its competing phases and elements may have used one too. Put on one zero, their energies agreed within 0.13 meV per atom in nine of ten, but about one magnetic run in fifty ended in another state."}, "notes": ["A learned potential took the relaxation's first steps, and DFT finished it. No distortion of lower symmetry was looked for, except any that an order of spins or orbitals brings, so the crystal may be unstable against one.", "The hull is built from a list of measured and predicted phases of these elements, in the same method. Most of those were relaxed by a learned potential and then loosely by DFT, which in a few left the potential's cell as it was.", "A label such as F1 counts that element's sites, in the structure's order.", "The formation energy is relative to fcc Sr (ferromagnetic in r²SCAN, unlike the real metal; the moments lower that metal by about 8 meV per Sr atom) and F₂ molecules.", "A real form can lie above another if it is made at high pressure or temperature. DFT can also misrank two forms, as r²SCAN puts rutile above anatase, and hcp Co above bcc.", "The gap of a halide in r²SCAN is typically 25 to 35% too narrow, by our tests."], "caution": "Some of these results are doubtful; see the notes after them.", "structure": {"cell": {"a": 4.125, "c": 5.694}, "sites": [["Sr", "2c", "1/3", "2/3", 0.25], ["F", "2a", 0, 0, 0], ["F", "2d", "1/3", "2/3", 0.75]], "relaxed_in": "r²SCAN", "before_relaxation": {"source": "a calculated one from the Materials Project", "space_group": "P6_3/mmc", "cell": {"a": 4.152, "c": 5.871}, "sites": [["Sr", "2c", "1/3", "2/3", 0.25], ["F", "2a", 0, 0, 0], ["F", "2d", "1/3", "2/3", 0.75]]}}, "values": {"formation_energy_eV_per_atom": -4.101, "energy_above_hull_meV_per_atom": 139, "cohesive_energy_eV_per_atom": 5.29, "band_gap_eV": 7.03, "gap_is_direct": true, "least_direct_gap_eV": 7.03, "density_g_per_cm3": 4.97, "volume_Å3_per_atom": 13.98, "magnetic_order": "none", "dimensions_of_bonding": 3, "is_polar": false, "nearest_neighbours_Å": {"Sr–F": 2.38}, "neighbours": {"Sr": "11 F (3 at 2.38, 6 at 2.77 and 2 at 2.85 Å)", "F1": "6 Sr at 2.77 Å", "F2": "5 Sr (3 at 2.38 and 2 at 2.85 Å)"}, "shortest_distances_of_other_pairs_Å": {"Sr–Sr": 3.71}, "lowest_mixture_of_other_formulas": [{"formula": "Sr2F5", "space_group": "Ibam", "share_of_atoms": 0.933, "formation_energy_eV_per_atom": -3.609, "structure_is_from": "Alexandria"}, {"formula": "Sr", "share_of_atoms": 0.067}], "energy_above_that_mixture_meV_per_atom": -733}, "measured": ["Measured on SrF2 (Fm-3m): cohesive energy 367.1 kcal/mol.", "Measured on SrF2 (Fm-3m): cohesive energy 1534 kJ/mol (atomization energy of the solid, per formula unit).", "Measured on SrF2 (Fm-3m): cohesive energy 368.3 kcal/mol.", "Measured on SrF2 (Fm-3m): density 4.24 g/cm³ (293 K).", "Measured on SrF2 (Fm-3m): density 4.24 g/cm³ (theoretical full density).", "Measured on SrF2 (Fm-3m): formation enthalpy -1217.7 kJ/mol, or -4.2069 eV/atom (298 K).", "Measured on SrF2 (Fm-3m): formation enthalpy -1214.6 kJ/mol (298 K).", "Measured on SrF2 (Fm-3m): formation enthalpy -1214 kJ/mol (298 K).", "Measured on SrF2 (Fm-3m): volume 15.54 Å³/atom (diffraction)."], "notes_on_the_results": {"notes": ["In a separate calculation of its elastic constants at 0 K, a strain lowered the structure's energy, so it came out mechanically unstable. These values are for it undistorted.", "Through its 11 F, Sr shares faces with 12 Sr, and corners with 8 Sr.", "The crystal lies 139 meV per atom above another structure of this formula, a measured one (COD 9009043) in space group Fm-3m. That structure has a formation energy of −4.240 eV per atom and 16.1 Å³ per atom, and is listed with 3 atoms in its primitive cell. On its own mesh of k-points, that structure's gap is 7.6 eV in r²SCAN.", "The relaxed crystal is itself among the listed phases, one from the Materials Project, and the Materials Project or the COD lists a sample in its space group.", "No moments survive from a start with parallel spins.", "The band gap is direct, at Γ."]}, "run_times": {"relaxation_and_ground_state": ["r²SCAN single point, 2 runs (6 atoms): 6 s (144 k-points, spin-polarised) and 6 s (567 k-points) on 4 vCPUs (AMD EPYC).", "r²SCAN relaxation (6 atoms, 144 k-points, 6 steps): 8 s on 4 vCPUs (AMD EPYC).", "r²SCAN single point with band energies, 2 runs (6 atoms, 144 k-points): 4 s (bands at 3 k-points) and 7 s (bands at 78 k-points) on 4 vCPUs (AMD EPYC).", "Together these used 2.1 vCPU-minutes."]}}